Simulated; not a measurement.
{"series": "Wet etching by water, with 3 further water molecules: Si–N(SiH₃)₂, with NH₂ or OH on the centre", "what_changes": "the number of OH groups on the centre", "about": "These values are gathered from the members' own records, and the series may have further members that aren't given here. A pair of members is compared in the methods that have both. The methods disagree on it if two put it in opposite orders, each by more than any stated margin, and it's otherwise too close to tell if one is within that margin. Signs are counted likewise. A percentage is null where the mean size is within the margin. Agreement between methods doesn't show that they're right.", "quantities": [{"quantity": "the free-energy barrier at 25 °C, in kJ/mol, as the largest rise from the separate reactants, their complex or an intermediate", "methods_and_checks": ["Each cluster is a free molecule, whose name gives the bond that breaks after a dash, or as atoms 1 and 2 of its SMILES, and one step's rate isn't a film's etch rate. The functionals' values are def2-TZVPD single points by PySCF 2.15.1, in SMD water unless another continuum is named, on B3LYP-D4's structures, which a learned potential proposed, and with B3LYP-D4's vibrations. Any CCSD(T) is Psi4 1.11's DLPNO, with MP2's correction to the basis limit and ωB97M-V's solvation. The separate reactants are the cluster alone, and the etchant with its waters, each at 1 mol/L but for water, which is pure. Every method's barrier is along the path whose top is the lowest found by ωB97M-V, though it may start from a minimum beside that path, and every method's highest free energy is on that same path, which needn't be the lowest by the other methods. These calculations missed their check against measurements. ωB97M-V's barriers are 13 kJ/mol (17%) off on average for molecules in water, and order 49 of 53 clearly different pairs rightly, but its differences are about as far off as the measured ones are large. Against films' etch rates it's 27 kJ/mol (30%) off for Si, Ge and their compounds, and 44 (54%) too low for metals' oxides. It orders only 24 of 35 clear pairs of films rightly, and wrongly makes nitride faster than silica in dilute HF, and Ge slower than Si in H₂O₂."]}, {"quantity": "the path's highest free energy above the separate reactants at 25 °C, in kJ/mol", "methods_and_checks": ["Each cluster is a free molecule, whose name gives the bond that breaks after a dash, or as atoms 1 and 2 of its SMILES, and one step's rate isn't a film's etch rate. The functionals' values are def2-TZVPD single points by PySCF 2.15.1, in SMD water unless another continuum is named, on B3LYP-D4's structures, which a learned potential proposed, and with B3LYP-D4's vibrations. Any CCSD(T) is Psi4 1.11's DLPNO, with MP2's correction to the basis limit and ωB97M-V's solvation. The separate reactants are the cluster alone, and the etchant with its waters, each at 1 mol/L but for water, which is pure. Every method's barrier is along the path whose top is the lowest found by ωB97M-V, though it may start from a minimum beside that path, and every method's highest free energy is on that same path, which needn't be the lowest by the other methods. These calculations missed their check against measurements. ωB97M-V's barriers are 13 kJ/mol (17%) off on average for molecules in water, and order 49 of 53 clearly different pairs rightly, but its differences are about as far off as the measured ones are large. Against films' etch rates it's 27 kJ/mol (30%) off for Si, Ge and their compounds, and 44 (54%) too low for metals' oxides. It orders only 24 of 35 clear pairs of films rightly, and wrongly makes nitride faster than silica in dilute HF, and Ge slower than Si in H₂O₂."], "members": [{"member": "Si(NH₂)₃–N(SiH₃)₂", "ωB97M-V": 83.7, "PBE0-D3(BJ)": 77.0, "r²SCAN-D4": 71.5, "LC-ωPBE-D3(BJ)": 80.1, "CCSD(T)": 92.5, "ωB97M-V in C-PCM": 88.6}, {"member": "Si(NH₂)₂(OH)–N(SiH₃)₂", "ωB97M-V": 60.3, "PBE0-D3(BJ)": 54.3, "r²SCAN-D4": 44.7, "LC-ωPBE-D3(BJ)": 55.9, "CCSD(T)": 71.2, "ωB97M-V in C-PCM": 65.9}, {"member": "Si(NH₂)(OH)₂–N(SiH₃)₂", "ωB97M-V": 64.9, "PBE0-D3(BJ)": 54.1, "r²SCAN-D4": 44.7, "LC-ωPBE-D3(BJ)": 56.3, "ωB97M-V in C-PCM": 76.0}, {"member": "Si(OH)₃–N(SiH₃)₂", "ωB97M-V": 102.1, "PBE0-D3(BJ)": 94.8, "r²SCAN-D4": 87.9, "LC-ωPBE-D3(BJ)": 98.0, "CCSD(T)": 115.0, "ωB97M-V in C-PCM": 107.3}], "agreement": {"margin": 4.0, "all methods": {"on_each_member's_sign": {"agree": 4, "disagree": 0}, "on_each_pair's_order": {"agree": 5, "disagree": 0, "too_close_to_tell": 1}}, "PBE0-D3(BJ) against ωB97M-V": {"on_each_member's_sign": {"agree": 4, "disagree": 0}, "on_each_pair's_order": {"agree": 5, "disagree": 0, "too_close_to_tell": 1}, "mean_difference": -7.7, "mean_absolute_difference_as_percent_of_the_mean_size": 9.9, "mean_absolute_difference_in_changes_between_members_as_percent_of_their_mean_size": 10.4}, "r²SCAN-D4 against ωB97M-V": {"on_each_member's_sign": {"agree": 4, "disagree": 0}, "on_each_pair's_order": {"agree": 5, "disagree": 0, "too_close_to_tell": 1}, "mean_difference": -15.5, "mean_absolute_difference_as_percent_of_the_mean_size": 20.0, "mean_absolute_difference_in_changes_between_members_as_percent_of_their_mean_size": 17.6}, "LC-ωPBE-D3(BJ) against ωB97M-V": {"on_each_member's_sign": {"agree": 4, "disagree": 0}, "on_each_pair's_order": {"agree": 5, "disagree": 0, "too_close_to_tell": 1}, "mean_difference": -5.18, "mean_absolute_difference_as_percent_of_the_mean_size": 6.7, "mean_absolute_difference_in_changes_between_members_as_percent_of_their_mean_size": 10.6}, "ωB97M-V in C-PCM against ωB97M-V": {"on_each_member's_sign": {"agree": 4, "disagree": 0}, "on_each_pair's_order": {"agree": 6, "disagree": 0}, "mean_difference": 6.7, "mean_absolute_difference_as_percent_of_the_mean_size": 8.6, "mean_absolute_difference_in_changes_between_members_as_percent_of_their_mean_size": 13.2}, "CCSD(T) against ωB97M-V": {"on_each_member's_sign": {"agree": 3, "disagree": 0}, "on_each_pair's_order": {"agree": 3, "disagree": 0}, "mean_difference": 10.9, "mean_absolute_difference_as_percent_of_the_mean_size": 13.2, "mean_absolute_difference_in_changes_between_members_as_percent_of_their_mean_size": 9.8}}}, {"quantity": "the free energy of the whole reaction with the neutral reagent, between separate molecules with no explicit water at 25 °C, in kJ/mol", "methods_and_checks": ["Each cluster is a free molecule, whose name gives the bond that breaks after a dash, or as atoms 1 and 2 of its SMILES, and one step's rate isn't a film's etch rate. The functionals' values are def2-TZVPD single points by PySCF 2.15.1, in SMD water unless another continuum is named, on B3LYP-D4's structures, which a learned potential proposed, and with B3LYP-D4's vibrations. Any CCSD(T) is Psi4 1.11's DLPNO, with MP2's correction to the basis limit and ωB97M-V's solvation. The separate reactants are the cluster alone, and the etchant with its waters, each at 1 mol/L but for water, which is pure.", "Against eight measured equilibria, ωB97M-V's net reactions are 28 kJ/mol (109%) too favourable for the four in which HF replaces a borate's OH, and 6 (47%) off on average for the rest."], "members": [{"member": "Si(NH₂)₃–N(SiH₃)₂", "ωB97M-V": -39.8, "PBE0-D3(BJ)": -35.9, "r²SCAN-D4": -43.0, "LC-ωPBE-D3(BJ)": -33.3, "CCSD(T)": -39.8, "ωB97M-V in C-PCM": -43.4}, {"member": "Si(NH₂)₂(OH)–N(SiH₃)₂", "ωB97M-V": -39.5, "PBE0-D3(BJ)": -36.3, "r²SCAN-D4": -42.3, "LC-ωPBE-D3(BJ)": -33.7, "CCSD(T)": -39.2, "ωB97M-V in C-PCM": -41.5}, {"member": "Si(NH₂)(OH)₂–N(SiH₃)₂", "ωB97M-V": -40.0, "PBE0-D3(BJ)": -37.6, "r²SCAN-D4": -43.7, "LC-ωPBE-D3(BJ)": -34.6, "CCSD(T)": -39.9, "ωB97M-V in C-PCM": -42.3}, {"member": "Si(OH)₃–N(SiH₃)₂", "ωB97M-V": -39.7, "PBE0-D3(BJ)": -37.3, "r²SCAN-D4": -43.1, "LC-ωPBE-D3(BJ)": -34.2, "CCSD(T)": -39.4, "ωB97M-V in C-PCM": -42.1}], "agreement": {"margin": 4.0, "all methods": {"on_each_member's_sign": {"agree": 4, "disagree": 0}, "on_each_pair's_order": {"agree": 0, "disagree": 0, "too_close_to_tell": 6}}, "PBE0-D3(BJ) against ωB97M-V": {"on_each_member's_sign": {"agree": 4, "disagree": 0}, "on_each_pair's_order": {"agree": 0, "disagree": 0, "too_close_to_tell": 6}, "mean_difference": 2.98, "mean_absolute_difference_as_percent_of_the_mean_size": 7.5, "mean_absolute_difference_in_changes_between_members_as_percent_of_their_mean_size": null}, "r²SCAN-D4 against ωB97M-V": {"on_each_member's_sign": {"agree": 4, "disagree": 0}, "on_each_pair's_order": {"agree": 0, "disagree": 0, "too_close_to_tell": 6}, "mean_difference": -3.28, "mean_absolute_difference_as_percent_of_the_mean_size": 8.2, "mean_absolute_difference_in_changes_between_members_as_percent_of_their_mean_size": null}, "LC-ωPBE-D3(BJ) against ωB97M-V": {"on_each_member's_sign": {"agree": 4, "disagree": 0}, "on_each_pair's_order": {"agree": 0, "disagree": 0, "too_close_to_tell": 6}, "mean_difference": 5.8, "mean_absolute_difference_as_percent_of_the_mean_size": 14.6, "mean_absolute_difference_in_changes_between_members_as_percent_of_their_mean_size": null}, "CCSD(T) against ωB97M-V": {"on_each_member's_sign": {"agree": 4, "disagree": 0}, "on_each_pair's_order": {"agree": 0, "disagree": 0, "too_close_to_tell": 6}, "mean_difference": 0.175, "mean_absolute_difference_as_percent_of_the_mean_size": 0.4, "mean_absolute_difference_in_changes_between_members_as_percent_of_their_mean_size": null}, "ωB97M-V in C-PCM against ωB97M-V": {"on_each_member's_sign": {"agree": 4, "disagree": 0}, "on_each_pair's_order": {"agree": 0, "disagree": 0, "too_close_to_tell": 6}, "mean_difference": -2.57, "mean_absolute_difference_as_percent_of_the_mean_size": 6.5, "mean_absolute_difference_in_changes_between_members_as_percent_of_their_mean_size": null}}}]}